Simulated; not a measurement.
{"formula": "HfPd12Cu6", "space_group": "R-3", "property": "relaxed structure and formation energy", "method": {"name": "r²SCAN", "program": "dft", "known_error": "On alloys and other crystals with few anions or none in our tests, it missed measured formation enthalpies by 0.05 eV per atom and volumes by 1.5% on average. Its competing phases and elements may have used any of our builds. Put on one zero, their energies agreed within 0.13 meV per atom in nine of ten, but about one magnetic run in fifty ended in another state."}, "notes": ["A learned potential took the relaxation's first steps, and DFT finished it. No distortion of lower symmetry was looked for, except any that an order of spins or orbitals brings, so the crystal may be unstable against one.", "The values with spin–orbit coupling rest on a further run, with no atom moved. All the others leave it out.", "The hull is built from a list of measured and predicted phases of these elements, in the same method. Most of those were relaxed by a learned potential and then loosely by DFT, which in a few left the potential's cell as it was.", "In our tests the cohesive energies of 22 transition metals missed by 0.4 eV per atom on average, and a compound carries its elements' errors in proportion.", "The states at the Fermi level are averaged over about 0.1 eV.", "A label such as Pd1 counts that element's sites, in the structure's order.", "The formation energy is relative to hcp Hf, fcc Pd (ferromagnetic in r²SCAN, unlike the real metal; the moments lower that metal by about 10 meV per Pd atom) and fcc Cu.", "Our list of phases has no other structure of this formula, so none was compared."], "structure": {"cell": {"a": 11.805, "c": 6.703}, "sites": [["Hf", "3a", 0, 0, 0], ["Pd", "18f", 0.0123, 0.1408, 0.6644], ["Pd", "18f", 0.0653, 0.5603, 0.6718], ["Cu", "18f", 0.0343, 0.2801, 0.3257]], "relaxed_in": "r²SCAN", "before_relaxation": {"source": "a calculated one from the Alexandria database", "space_group": "R-3", "cell": {"a": 11.944, "c": 6.78}, "sites": [["Hf", "3a", 0, 0, 0], ["Pd", "18f", 0.0129, 0.1408, 0.6649], ["Pd", "18f", 0.066, 0.5607, 0.6713], ["Cu", "18f", 0.0344, 0.2801, 0.3264]]}}, "values": {"formation_energy_eV_per_atom": -0.244, "energy_above_hull_meV_per_atom": 40, "cohesive_energy_eV_per_atom": 4.4, "band_gap_eV": 0.0, "states_at_fermi_level_per_eV_per_atom": 0.41, "unenhanced_sommerfeld_coefficient_mJ_per_K2_per_mol_of_atoms": 0.98, "density_g_per_cm3": 11.31, "volume_Å3_per_atom": 14.19, "magnetic_order": "none", "formation_energy_with_spin_orbit_eV_per_atom": -0.243, "band_gap_with_spin_orbit_eV": 0.0, "states_at_fermi_level_with_spin_orbit_per_eV_per_atom": 0.41, "dimensions_of_bonding": 3, "is_polar": false, "nearest_neighbours_Å": {"Pd–Cu": 2.65, "Pd–Pd": 2.66, "Hf–Pd": 2.76}, "neighbours": {"Hf": "12 Pd at 2.76 Å [cuboctahedron]", "Pd1": "4 Cu at 2.65 to 2.76 Å, 7 Pd at 2.66 to 2.82 Å and 1 Hf at 2.76 Å [cuboctahedron]", "Pd2": "6 Pd at 2.66 to 2.82 Å, 5 Cu at 2.67 to 2.72 Å and 1 Hf at 2.76 Å [cuboctahedron]", "Cu": "9 Pd at 2.65 to 2.76 Å and 3 Cu at 2.73 Å [cuboctahedron]"}, "shortest_distances_of_other_pairs_Å": {"Hf–Cu": 3.81}, "lowest_mixture_of_other_formulas": [{"formula": "PdCu", "space_group": "Pm-3m", "share_of_atoms": 0.632, "formation_energy_eV_per_atom": -0.124, "structure_is_from": "the Materials Project"}, {"formula": "HfPd5", "space_group": "Cmmm", "share_of_atoms": 0.21, "formation_energy_eV_per_atom": -0.64, "structure_is_from": "the Materials Project"}, {"formula": "HfPd8", "space_group": "I4/mmm", "share_of_atoms": 0.158, "formation_energy_eV_per_atom": -0.453, "structure_is_from": "Alexandria"}], "energy_above_that_mixture_meV_per_atom": 40}, "notes_on_the_results": {"notes": ["No lower state came from starting with parallel spins."]}, "run_times": {"relaxation_and_ground_state": ["The learned potential PET-MAD, first guess at the structure, which DFT may not use (19 atoms): 12 s on 4 vCPUs (Intel Xeon).", "r²SCAN single point, 2 runs (19 atoms): 32 s (32 k-points, spin-polarised) and 34 s (135 k-points, light settings) on 4 vCPUs (Intel Xeon).", "r²SCAN single point, 3 runs (19 atoms): from 13 s to 30 s (both of those: 135 k-points, spin-polarised, light settings) on 16 vCPUs (Intel Xeon), summing to 69 s.", "r²SCAN relaxation (19 atoms, 175 k-points, 5 steps): 12 s on 16 vCPUs (AMD EPYC).", "r²SCAN single point with band energies (19 atoms, 200 k-points, bands at 154 k-points): 56 s on 16 vCPUs (Intel Xeon).", "r²SCAN single point with density of states (19 atoms, 80 k-points, 640-point k-mesh for the density of states): 23 s on 16 vCPUs (Intel Xeon).", "r²SCAN+SOC single point with density of states (19 atoms, 80 k-points, 640-point k-mesh for the density of states): 1.7 min on 16 vCPUs (Intel Xeon).", "Together these used 75 vCPU-minutes."]}}